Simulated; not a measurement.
{"subject": "Segregation of W in place of Ti to the coincidence interface of C54 TiSi2(001) with Ru(0001)", "series": ["Guests in place of Ti at the coincidence interface of C54 TiSi2(001) with Ru(0001), in which the guest changes", "W in place of Ti at the interfaces of TiSi2 (C54), in which the other material or the faces that meet changes"], "method": "Plane-wave PAW r²SCAN, at a cutoff of 450 eV, with no spin–orbit coupling, zero-point energy or entropy. The periodic cell has 132 sites and one guest for every 0.79 nm² of the interface, 9.5 Å from its images. Its size is fixed, and its second interface, whose atoms are held, is 14.9 Å away across the TiSi2. The learned potential PET-MAD proposed forms at the interface from 24 starts. r²SCAN relaxed 2 of those forms, mostly the likeliest to be lowest. The perfect crystal, in a cell of 96 sites, was searched likewise. Throughout, the perfect crystal included, the guest replaces one Ti atom. It may prefer another sort of site, which isn't compared here. A guest beside a vacancy wasn't tried, and a large one may lie lower there. Nor was it tried on the sites of the Ru or inside that, where it may lie lower. Relaxations ran to 0.015 eV/Å, looser than the program's default, on 6 k-points with a Gaussian smearing of 0.25 eV. Each energy is a single point on 31 k-points, at a smearing of 0.15 eV, with a search for lower electronic states, extrapolated to no smearing. In those the program solves a few k-points and interpolates to the rest, which isn't its default, and the search's trials take a coarser mesh. The other cells' meshes are about as dense. The other methods are such single points on r²SCAN's lowest structures, scaled to their own volume of TiSi2: PBEsol (360 eV, lengths × 0.996) and RPBE (360 eV, lengths × 1.0114). Neighbours are an element's atoms up to 1.25 times as far as its nearest. A segregation energy is a form's energy less that of the guest's lowest form in the perfect crystal, so a negative one means that the interface binds it. Whether the guest would dissolve or precipitate isn't tested.", "known_errors": "In our tests on 6 cases at interfaces, twice the area moved the lowest segregation energy by 0.04 eV on average (8% of the mean size, and at most 0.11 eV), and the change in the work of separation by 0.07 eV on average (8% of the mean size, and at most 0.18 eV). Harder searches on other potentials found a form over 0.05 eV lower, in the bulk or at the interface, in none of 20 random cases, and on the faces in 4 of 20. None of those tests had a compound wire or SiO2. ", "lab_check": "Too few measurements could be compared to pass or fail our segregation energies at interfaces. Against the only one, a loosely measured enthalpy at Al's interface with Al₂O₃, r²SCAN bound the guest too weakly, by 57% of the measured size.", "clean_interface": {"method": "r²SCAN", "surface_cells_of_wire_and_partner": [1, 3], "angle_between_their_shortest_lattice_vectors_deg": 29.9, "wire_strain_percent": 0, "partner_principal_strains_percent": [2.0, 1.4], "wire_thickness_A": 14.9, "partner_thickness_A": 8.4, "wire_atoms_in_a_full_layer": 12, "wire_atoms_added_at_the_interface": 0, "wires_outer_layers": [{"atoms": 12, "spacing_from_the_partners_first_layer_A": 1.99}], "pairs_across_the_interface": {"Si-Ru": {"shortest_A": 2.45, "within_3.08_A": {"pairs_per_nm2": 30.5, "mean_A": 2.51}}, "Ti-Ru": {"shortest_A": 2.61, "within_3.67_A": {"pairs_per_nm2": 15.3, "mean_A": 2.63}}}, "work_of_separation_J_m2": 4.92, "work_of_parting_one_layer_within_the_wire_J_m2": 3.43, "found_by": "learned potentials' searches over translations and the number of the wire's formula units, with the lowest forms relaxed in r²SCAN. The orientation and termination were chosen, and the interface was kept sharp."}, "in_the_perfect_crystal": [{"form": "in place of Ti", "r²SCAN": {"site_without_the_guest": {"neighbours": "10 Si at a mean 2.67 Å and 4 Ti at a mean 3.19 Å", "Voronoi_volume_A3": 14.0}, "guest_to_neighbours_A": {"Si": [2.56, 2.56, 2.56, 2.56, 2.75, 2.75, 2.75, 2.75, 2.77, 2.78], "Ti": [3.18, 3.19, 3.19, 3.19]}, "guest_Voronoi_volume_A3": 14.1, "largest_move_of_the_host_A": 0.04, "guest_Bader_charge_e": 0.14}}], "at_the_interface": [{"form": "in place of Ti, 3.2 Å from the plane (the roomiest site)", "such_places_per_nm2": 5.09, "r²SCAN": {"site_without_the_guest": {"neighbours": "10 Si at a mean 2.68 Å and 4 Ti at a mean 3.18 Å", "Voronoi_volume_A3": 14.2}, "guest_to_neighbours_A": {"Si": [2.57, 2.58, 2.58, 2.61, 2.71, 2.71, 2.76, 2.77, 2.78, 2.79], "Ti": [3.08, 3.21, 3.21, 3.21]}, "guest_Voronoi_volume_A3": 14.2, "largest_move_of_the_host_A": 0.04, "guest_Bader_charge_e": 0.14, "segregation_energy_eV": 0.1}}, {"form": "in place of Ti, 1.1 Å from the plane (the tightest site)", "such_places_per_nm2": 5.09, "r²SCAN": {"site_without_the_guest": {"neighbours": "8 Si at a mean 2.70 Å, 3 Ru at a mean 2.63 Å and 2 Ti at a mean 3.14 Å", "Voronoi_volume_A3": 13.8}, "guest_to_neighbours_A": {"Si": [2.47, 2.47, 2.64, 2.65, 2.71, 2.72, 2.77, 2.77], "Ru": [2.73, 2.75, 2.79], "Ti": [3.03, 3.05]}, "guest_Voronoi_volume_A3": 13.6, "largest_move_of_the_host_A": 0.07, "guest_Bader_charge_e": 0.25, "segregation_energy_eV": 0.38}}], "lowest_form": {"segregation_energy_eV": {"r²SCAN": 0.1, "PBEsol": 0.1, "RPBE": 0.09}, "agreement": "The methods agree on the sign. In r²SCAN, PBEsol and RPBE the guest prefers the bulk. They span 0.01 eV, or 10% of the largest."}, "cohesion": {"method": "The cell is parted between its two materials by 13 Å of vacuum, with a dipole correction, and relaxed. The change in the work of separation is the guest's energy on the faces less that in its lowest form at the interface (Rice and Wang's measure), so a positive one strengthens it and a negative one embrittles it. This is ideal brittle parting, with no plasticity, and it matters only as far as the guest gathers there. r²SCAN relaxed 3 of the potential's forms on the faces. The two materials stay joined at the cell's second interface.", "lab_check": "This sort missed its lab check, of the sign of a guest's effect on adhesion. With the guest in the lowest form that counted on either face, r²SCAN (in some cases r²SCAN+rVV10) had the right sign in 12 of 13 cases where it lowers a measured adhesion, and in 6 of 11 where it raises one (3 of 11 before we found values on oxides' faces unsound, and stopped counting them). With the guest kept on the wire's face those were 9 of 13 and 9 of 11. Most of the measurements are loose, and a bare face can be far more reactive than a real one.", "with_the_guest_on_the_face_of_the_wire": {"form": "in place of Ti, 2.2 Å beneath the outermost plane of the face of TiSi2", "r²SCAN": {"site_without_the_guest": {"neighbours": "10 Si at a mean 2.70 Å and 4 Ti at a mean 3.17 Å", "Voronoi_volume_A3": 14.5}, "guest_to_neighbours_A": {"Si": [2.53, 2.53, 2.57, 2.57, 2.69, 2.69, 2.72, 2.72, 2.8, 2.8], "Ti": [3.15, 3.15, 3.28, 3.28]}, "guest_Voronoi_volume_A3": 14.0, "largest_move_of_the_host_A": 0.39, "guest_Bader_charge_e": 0.12, "change_in_work_function_eV": -0.01, "segregation_energy_eV": 0.12}, "change_in_work_of_separation_eV_per_guest": {"r²SCAN": 0.02, "PBEsol": 0.06, "RPBE": 0.0}, "at_this_coverage": {"r²SCAN": {"J_m2": 0.0, "percent_of_the_clean_work": 0.1}}, "agreement": "In PBEsol it raises the work of this parting, which may not be the easiest. In r²SCAN and RPBE the value is within 0.05 eV of zero. They span 0.06 eV, or 100% of the largest."}, "with_the_guest_on_the_face_of_the_other_material": "No form there counted, so there's no value, though that parting may be the easier one.", "notes_on_the_results": {"doubts": ["The clean TiSi2 parts more easily within itself, so this isn't where the joint would break, and its own atoms may also gain by staying on the other face."]}}, "structure": {"about": "The lowest form at the interface, relaxed in r²SCAN, in Å, from the guest outwards. The interface is normal to z.", "cell": [[9.515, 0.0, 0.0], [4.715, 8.265, 0.0], [-1.969, -2.081, 23.231]], "atoms": "W 0.00 0.00 0.00; Si 1.26 -0.65 -2.15; Si -1.27 0.65 -2.15; Si -0.08 1.31 2.22; Si -0.12 -1.38 2.21; Si -0.05 2.71 -0.03; Si 0.03 -2.71 -0.03; Si 2.36 -1.43 -0.03; Si -2.37 1.42 -0.02; Si 2.39 1.42 -0.03; Si -2.41 -1.42 -0.04; Ti 2.29 0.00 2.05; Ti 1.17 2.06 -2.16; Ti -1.19 -2.06 -2.16; Ti -2.48 -0.01 2.05; Si 3.52 0.67 -2.16; Si -3.53 -0.66 -2.16; Si 2.24 2.76 2.22; Si 1.16 -3.47 -2.15; Si -1.17 3.47 -2.16; Si 2.32 -2.83 2.22; Ru -0.97 -0.11 4.18; Si -2.44 -2.82 2.22; Si -2.52 2.76 2.22; Si 1.14 0.68 -4.29; Si -1.16 -0.67 -4.29; Ru 1.42 1.27 4.15; Ru 1.43 -1.48 4.10; Ti -0.08 -4.13 2.04; Ti 3.57 -2.06 -2.16; Ti 4.75 0.00 0.01; Ti 2.35 4.13 0.00; Ti 1.19 -2.06 -4.28; Ti -1.21 2.07 -4.28; Ru -0.97 2.66 4.11; Ru -0.94 -2.87 4.16; Si 4.68 1.31 2.22; Si 4.71 2.72 -0.04; Si 3.58 3.48 -2.17; Si -3.59 -3.47 -2.16; Si -4.72 -2.72 -0.03; Ru -3.34 1.27 4.15; Ru -3.33 -1.48 4.11; Si -4.87 -1.38 2.22; Si 3.60 -0.67 -4.29; Si 1.19 3.46 -4.29; Si -1.21 -3.46 -4.29; Ru 3.78 -0.11 4.19; Si -3.61 0.67 -4.29; Ti 3.55 2.07 -4.29; Ti -3.57 -2.07 -4.29; Ru 1.42 -4.24 4.20; Ru 3.79 2.66 4.11; Ru -0.18 1.27 6.28; Ru -0.16 -1.48 6.29; Si 0.03 1.40 -6.42; Si -0.04 -1.40 -6.43; Ru 2.20 -0.11 6.26; Ti 5.93 2.07 -2.16; Ti -4.84 -4.14 2.05; Ru -2.55 -0.11 6.27; Ru -3.34 -4.24 4.20; Ti 2.37 0.00 -6.41; Ti -2.38 0.00 -6.41; Ru 2.20 2.65 6.29; Ru 2.22 -2.86 6.28; Ru -2.56 2.65 6.29; Si -2.33 -2.73 -6.42; Si 2.32 2.74 -6.43; Ru -2.54 -2.86 6.29; Si 2.43 -2.73 -6.42; Si -2.44 2.74 -6.42; Ru -0.16 -4.24 6.27; Ru -5.70 -2.87 4.15; Ti -0.03 4.14 -6.42; Ru 4.58 1.27 6.29; Si 5.95 3.46 -4.29; Ru -4.92 -1.48 6.29; Si -5.97 -3.46 -4.29; Si 4.79 1.40 -6.42; Si -4.80 -1.39 -6.43; Ti 7.11 4.13 0.00; Ru -0.97 -0.11 8.38; Ru 1.41 1.27 8.35; Ti -0.02 0.01 -8.58; Ru 1.43 -1.48 8.35; Ru -0.97 2.65 8.35; Ru -0.95 -2.86 8.35; Si 2.32 -1.38 -8.54; Si -0.08 2.75 -8.54; Si -2.35 1.39 -8.55; Ti 4.73 4.13 -6.42; Si 0.05 -2.75 -8.55; Si -2.44 -1.38 -8.54; Si 2.40 1.39 -8.55; Ru -4.91 -4.24 6.27; Ru -3.34 1.27 8.36; Ru -3.33 -1.48 8.35; Ru 3.79 -0.11 8.38; Ru 1.43 -4.24 8.38; Ru 3.79 2.65 8.35; Ti 4.74 0.01 -8.58; Ti 2.34 4.14 -8.59; Ru -3.33 -4.24 8.38; Si 4.67 2.75 -8.54; Si -4.71 -2.75 -8.55; Ru -5.70 -2.86 8.35; Ru -0.18 1.27 10.45; Ru -0.16 -1.47 10.49; Ru 2.22 -0.10 10.53; Ru -2.54 -0.10 10.53; Ti 1.11 1.99 -10.63; Si 1.08 -0.71 -10.81; Si -1.26 0.59 -10.80; Ti -1.25 -2.14 -10.63; Ru 2.20 2.66 10.49; Ru 2.21 -2.87 10.45; Ru -2.56 2.66 10.49; Ru -2.54 -2.87 10.45; Ru -0.14 -4.23 10.53; Si 3.50 0.59 -10.80; Ti 3.51 -2.14 -10.63; Si -1.32 3.42 -10.81; Si -3.68 -0.71 -10.81; Ru 4.57 1.27 10.45; Ru -4.92 -1.47 10.49; Si 1.10 4.72 -10.80; Si 3.44 3.42 -10.81; Ti 7.10 4.14 -8.58; Ti 5.87 1.99 -10.63; Ru -4.89 -4.23 10.53; Si 5.85 4.72 -10.80"}, "run_times": ["relaxations with the learned potential PET-MAD, which propose the guest's sites, 3 runs (96 to 132 atoms): 41 to 230 s each on 16 vCPUs (AMD EPYC, Intel Xeon).", "r²SCAN relaxation, 11 runs (96 to 132 atoms): 79 to 1,822 s each on 8 vCPUs (AMD EPYC, AMD EPYC 9755, Intel Xeon).", "r²SCAN single point, with a search for lower electronic states, in the DFT code, 2 runs (96 atoms): 330 to 1,233 s each on 8 vCPUs (AMD EPYC, Intel Xeon).", "PBEsol stresses of the perfect crystal, for its lattice, in the DFT code (6 atoms): 76 s on 16 vCPUs (AMD EPYC).", "PBEsol single point, with a search for lower electronic states, in the DFT code, 2 runs (96 atoms): 192 to 216 s each on 8 vCPUs (AMD EPYC, Intel Xeon).", "RPBE stresses of the perfect crystal, for its lattice, in the DFT code (6 atoms): 59 s on 16 vCPUs (AMD EPYC).", "RPBE single point, with a search for lower electronic states, in the DFT code, 2 runs (96 atoms): 112 to 179 s each on 8 vCPUs (AMD EPYC).", "r²SCAN single point, with a search for lower electronic states, in the DFT code, 4 runs (132 atoms): 506 to 1,251 s each on 16 vCPUs (AMD EPYC, Intel Xeon).", "PBEsol single point, with a search for lower electronic states, in the DFT code, 2 runs (132 atoms): 279 to 729 s each on 16 vCPUs (AMD EPYC, Intel Xeon).", "PBEsol single point, with a search for lower electronic states, in the DFT code, 2 runs (132 atoms): 18 to 25 s each on one H200.", "RPBE single point, with a search for lower electronic states, in the DFT code, 3 runs (132 atoms): 291 to 826 s each on 16 vCPUs (AMD EPYC, Intel Xeon).", "r²SCAN single point, with a search for lower electronic states, in the DFT code (132 atoms): 56 s on one H200.", "RPBE single point, with a search for lower electronic states, in the DFT code (132 atoms): 22 s on one H200."]}